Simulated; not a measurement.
{"material": "amorphous In₉₀Sn₁₀ oxide", "nominal_atomic_percent": {"In": 35.29, "O": 60.78, "Sn": 3.92}, "how_its_cells_were_made": "The learned potential PET-MAD-S 1.6 cooled 6 melts of about 102 atoms (starting temperature 3300 to 3700 K) at 75 to 660 K/ps, with its pressure corrected to DFT's, to 45% of their starting temperature, and then to 300 K in a few ps. VASP, in r²SCAN+rVV10 without spin, then relaxed each glass's atoms and volume at 0 K. Springs kept the hot anions from pairing. So fast a quench leaves more disorder than a real glass has, and the composition may really crystallise or unmix.", "cell": "Number 4 of 6. One cell's values scatter about the glass's.", "atoms_in_the_cell": {"In": 36, "O": 62, "Sn": 4}, "structure": {"method": "A learned potential's quench, last relaxed in r²SCAN+rVV10 by our DFT code.", "cubic_cell_side_angstrom": 11.103, "positions_angstrom": {"In": [[6.51, 4.17, 9.69], [8.11, 1.01, 5.04], [7.29, 9.75, 2.58], [0.63, 7.83, 8.82], [5.58, 5.72, 6.73], [4.37, 10.41, 1.55], [2.3, 10.18, 5.02], [3.24, 10.79, 8.06], [10.87, 3.86, 4.24], [3.74, 1.73, 3.46], [3.77, 2.42, 9.79], [4.01, 4.41, 1.51], [3.26, 7.47, 6.35], [0.73, 11.01, 10.0], [0.99, 10.0, 2.1], [10.9, 1.1, 6.73], [9.93, 9.47, 5.27], [8.16, 6.93, 4.22], [6.36, 1.62, 1.51], [8.99, 5.99, 9.36], [6.58, 6.93, 1.03], [0.84, 3.55, 8.97], [9.69, 8.26, 0.7], [8.88, 1.93, 9.4], [4.35, 7.15, 3.35], [0.85, 7.21, 3.8], [5.46, 1.97, 6.54], [9.16, 4.44, 1.19], [6.02, 9.37, 5.9], [3.35, 8.28, 10.43], [9.61, 1.02, 1.83], [8.11, 3.8, 6.72], [6.12, 0.19, 9.92], [2.52, 3.81, 6.14], [0.86, 2.72, 1.31], [10.85, 6.07, 6.51]], "O": [[4.58, 1.13, 0.29], [2.37, 0.98, 9.5], [7.1, 8.89, 7.66], [2.75, 3.53, 8.21], [7.81, 9.05, 4.61], [11.02, 5.3, 8.45], [1.47, 4.07, 10.93], [7.93, 0.59, 2.96], [8.12, 7.83, 2.09], [7.02, 2.81, 5.04], [4.66, 4.06, 10.68], [0.62, 0.62, 0.87], [0.04, 4.75, 2.08], [5.42, 8.58, 2.24], [10.93, 1.63, 8.89], [2.57, 11.07, 3.17], [2.85, 6.11, 1.87], [10.52, 9.3, 10.04], [3.73, 5.42, 5.77], [9.72, 7.5, 8.06], [10.06, 7.39, 4.94], [4.86, 1.12, 8.38], [5.34, 7.53, 5.25], [4.9, 9.57, 9.47], [2.02, 9.41, 9.13], [9.84, 2.56, 0.28], [8.16, 11.04, 9.39], [1.66, 0.12, 6.66], [5.64, 5.69, 2.51], [7.61, 5.35, 0.01], [0.64, 2.96, 6.04], [8.82, 1.84, 7.02], [8.55, 3.97, 8.83], [5.29, 0.38, 3.05], [2.62, 3.04, 2.32], [3.89, 9.65, 6.37], [10.18, 6.27, 0.01], [5.24, 3.14, 2.75], [5.12, 7.15, 10.72], [6.92, 6.08, 8.46], [8.49, 5.27, 3.03], [3.74, 2.25, 5.45], [6.04, 3.73, 7.53], [6.98, 5.43, 5.19], [6.59, 10.62, 0.79], [7.78, 3.05, 2.06], [10.07, 10.11, 7.26], [4.5, 7.14, 7.98], [0.58, 9.36, 4.1], [1.81, 6.89, 10.26], [6.96, 2.17, 10.36], [10.04, 0.4, 4.9], [9.54, 4.72, 5.63], [10.79, 2.25, 3.02], [1.05, 5.42, 4.85], [6.43, 0.25, 5.94], [7.94, 8.11, 10.16], [2.75, 8.0, 4.31], [2.7, 9.43, 0.92], [0.47, 7.71, 1.79], [1.26, 7.54, 6.86], [9.88, 10.02, 1.83]], "Sn": [[1.07, 5.95, 0.76], [6.07, 7.86, 9.06], [6.84, 4.16, 3.5], [8.87, 9.33, 8.65]]}}, "density": {"method": "The volume that VASP's r²SCAN+rVV10 gave after the learned potential's quench.", "known_error": "It was 4% from the measured density (root mean square) in 45 oxide glasses and dense films.", "g_per_cm3": 6.79}, "thermal_conductivity": {"method": "Calculated by the harmonic theory of Allen and Feldman, in r²SCAN+rVV10 without spin, by our plane-wave PAW DFT code. That relaxed the cell's atoms again at its volume, to 0.003 eV/Å, and found its force constants by perturbation theory, at 500 eV and Γ. They were interpolated to 4×4×4 wavevectors, with the long-ranged forces of the Born charges. A mode's diffusivity sums its couplings to the others by the heat flux, and we gave that sum's delta function a Gaussian's standard deviation of 0.97 meV, which is four spacings of the lower half of the modes. The modes have Bose–Einstein statistics, and the structure is frozen at every temperature. Anharmonicity, the long free paths of sound waves, any electrons' heat and a film's interfaces are left out.", "known_error": "It usually reads low, and it failed its check on films. For about 55 bulk oxide glasses at room temperature, it gave a median 0.8 of the measured value, and 0.65 to 1.1 for eight in ten. About a quarter of those were measured as diffusivities, which we multiplied by our own heat capacities. For 19 oxide and nitride films the median was 0.8 too, but that range was 0.5 to 1.6, and it predicted the changes between one laboratory's films no better than assuming none. In–Zn and In–Ga–Zn oxides read 0.45 to 0.75, and no oxide of Hf or Zr could be checked. Other temperatures are nearly unchecked, and the cold values can be much lower still, as Si₃N₄'s was at 100 K.", "cautions": ["Some of these results are doubtful; see the notes after them."], "at_300_k_w_per_m_k": 0.795, "along_x_y_and_z_at_300_k_w_per_m_k": [0.839, 0.844, 0.7], "by_temperature_w_per_m_k": {"100 K": 0.455, "150 K": 0.592, "200 K": 0.686, "250 K": 0.751, "300 K": 0.795, "400 K": 0.847, "500 K": 0.875, "600 K": 0.892}, "notes_on_the_results": {"cautions": ["In this cell, the Bragg reflections are near or over our limit for a glass, so there may be some crystalline order.", "In this cell, some interpolated modes away from Γ are imaginary, and are left out."]}}, "dielectric_response": {"method": "Perturbation theory in r²SCAN+rVV10 by our DFT code, on a shifted 2×2×2 mesh, with the ions' part from the harmonic modes at Γ. One soft mode can dominate that part in a cell.", "known_error": "These weren't themselves checked against measurements. In 356 oxide cells both constants were a median 2% above those of a method in VASP, whose static constant erred by about 25% against measured oxides. That one was 1.6 to 1.8 times too high for five of nine films with much La or Zr, and only 0.4 to 0.6 of the four highest measured constants, those of Nb₂O₅, SrTa₂O₆, LaLuO₃ and a bismuth borate.", "electronic_dielectric_constant": 4.49, "static_dielectric_constant": 15.2, "mean_born_charges_e": {"In": 3.26, "O": -2.15, "Sn": 4.07}}, "notes_on_the_results": {"remarks": ["4 of the 6 melts showed Bragg peaks at first, and ended amorphous only when cooled again, faster."]}, "run_times": ["r²SCAN+rVV10 relaxation, perturbation theory with a field and Allen–Feldman sums in our DFT code (102 atoms): 738 s on 16 vCPUs (AMD EPYC)."]}